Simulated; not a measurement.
{"formula": "GdFe3(BO3)4", "space_group": "R32", "property": "the elastic constants, and the bulk, shear and Young's moduli", "method": {"name": "small strains, starting from the crystal as relaxed in AM05", "program": "VASP 6.6.1", "run_in": "AM05", "as_run": ["VASP strained the relaxed crystal, in AM05."], "by_quantity": ["bulk modulus: AM05, Hill's mean"], "in_general": "The cell is strained slightly along each independent direction, its atoms are relaxed, and the elastic constants are read from the stresses, in the ground state's own method and magnetic order. The moduli are Hill's means for a dense polycrystal at 0 K. They say how a perfect crystal gives at first, and nothing of when it yields or breaks. Our DFT code, VASP or ABINIT gives the forces and stresses, and our own scripts fit the constants to them. Outside our DFT code they also relax the atoms, and they correct VASP's stress for its cutoff."}, "notes": ["VASP strained the relaxed crystal, in AM05."], "caution": "Some of these results are doubtful; see the notes after them.", "structure": {"cell": {"a": 9.562, "c": 7.579}, "sites": [["Gd", "3a", 0, 0, 0], ["Fe", "9d", 0.5489, 0, 0], ["B", "3b", 0, 0, 0.5], ["B", "9e", 0.4492, 0, 0.5], ["O", "9e", 0.5933, 0, 0.5], ["O", "9e", 0.8556, 0, 0.5], ["O", "18f", 0.024, 0.2107, 0.1826]], "relaxed_in": "AM05", "starting_structure": "a measured one from the Crystallography Open Database"}, "values": {"bulk_modulus_in_GPa": 164, "shear_modulus_in_GPa": 47, "Young's_modulus_in_GPa": 129}, "notes_on_the_results": {"notes": ["Elastic constants in GPa (atoms relaxed under strains of about 1%, x along a and y in the plane of a and b): C₁₁ = 297, C₁₂ = 179, C₁₃ = 100, C₃₃ = 193, C₄₄ = 40.0, C₁₄ = 24.1.", "A polycrystal, by Hill's mean: bulk modulus 164 GPa, shear modulus 47.3 GPa, Young's modulus 129 GPa, Poisson's ratio 0.37. The crystal is so anisotropic that the mean is only a rough guide, since Reuss's and Voigt's bounds put the shear modulus between 39.7 and 54.8 GPa."]}, "run_times": {"this_calculation": ["The learned potential PET-OMat, finite-difference Hessian to precondition DFT's relaxation, 5 runs (40 atoms): 10 to 15 s each on 4 vCPUs (Intel Xeon), summing to 65 s.", "VASP, AM05 relaxation in a fixed cell for the elastic constants, 5 runs (40 atoms, 175 k-points, spin-polarised): from 76 min (3 steps) to 6.8 h (5 steps) on 32 vCPUs (AMD EPYC), summing to 25 h.", "VASP, AM05 single point for the elastic constants (40 atoms, 175 k-points, spin-polarised): 90 min on 32 vCPUs (AMD EPYC).", "Together these used 843 vCPU-hours."]}}